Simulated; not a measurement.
{"formula": "Rb2CuBr3", "space_group": "Pnma", "property": "spin–orbit splittings at the band edges", "method": {"name": "r²SCAN with spin–orbit coupling", "program": "dft", "known_error": "In our tests on 11 semiconductors with no atom heavier than tellurium, r²SCAN's split-off energies were typically 5% under the measured ones (in Carrier and Wei, arXiv:cond-mat/0403409), while its gaps are usually too narrow, and its spin splittings have had only one test against measurement (Sakano et al., arXiv:1205.3005)."}, "notes": ["The bands, and so the gap, were made self-consistent with spin–orbit coupling, with no atom moved.", "The crystal has an inversion, which with time reversal keeps every level twofold, so no band's spins are split.", "The remaining notes are on the crystal's structure and ground state.", "r²SCAN+rVV10 puts Cu's and Ag's filled d levels too high, so such a compound's gap is typically 1 to 2 eV too narrow, and can close."], "values": {"r²SCAN_gap_without_the_coupling_eV": 2.39, "r²SCAN_gap_with_the_coupling_eV": 2.37, "valence_top_at": "Γ", "conduction_bottom_at": "Γ", "valence_spin_splitting_meV": 0, "valence_spin_splitting_coefficient_α_eV_Å": 0, "conduction_spin_splitting_meV": 0, "conduction_spin_splitting_coefficient_α_eV_Å": 0}, "structure": {"cell": {"a": 12.979, "b": 4.334, "c": 13.535}, "sites": [["Rb", "4c", 0.0147, 0.25, 0.1749], ["Rb", "4c", 0.1745, 0.25, 0.5249], ["Cu", "4c", 0.2563, 0.25, 0.8103], ["Br", "4c", 0.1368, 0.25, 0.9502], ["Br", "4c", 0.2748, 0.25, 0.2203], ["Br", "4c", 0.4373, 0.25, 0.8625]], "relaxed_in": "r²SCAN+rVV10", "starting_structure": "a calculated one from the Materials Project"}, "ground_state": {"method": "r²SCAN+rVV10", "program": "dft", "energy_above_hull_meV_per_atom": 0, "magnetic_order": "none"}, "notes_on_the_results": {"notes": ["Without the coupling, neither edge is a threefold level that lies clear of the other bands, so no split-off energy is given."]}, "run_times": {"this_property": ["r²SCAN single point (24 atoms, 12 k-points): 18 s on 4 vCPUs (AMD EPYC).", "r²SCAN single point (24 atoms, 48 k-points): 18 s on 16 vCPUs (AMD EPYC).", "r²SCAN single point with band energies (24 atoms, 12 k-points, bands at 45 k-points): 21 s on 16 vCPUs (AMD EPYC).", "r²SCAN single point with band energies (24 atoms, 12 k-points, bands at 4 k-points): 27 s on 4 vCPUs (AMD EPYC).", "r²SCAN+SOC single point with band energies (24 atoms, 12 k-points, with a search for the band edges over many further k-points): 60 s on 16 vCPUs (AMD EPYC).", "Together these used 29 vCPU-minutes."]}}